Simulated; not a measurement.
{"molecule": "TaO(OMe)", "what": "The cross section and rate for the ionisation of methoxooxotantalum by electrons, with its polarisability, in the gas", "formula": "CH3O2Ta", "ligands": {"OMe": "methoxo"}, "about": "Each species is calculated as one molecule in vacuum, in its lowest form found. Molecules are chosen to fill series, and some have never been made.", "series": ["The ions of MO(OMe), in the gas", "The ions of Ta(O)X, in the gas", "The ions of TaO(OMe)ₙ, in the gas"], "method": {"structure": "The lowest form found of the neutral, a singlet, from starts that the learned potential OrbMol-v2 proposed. It was relaxed in ωB97X-D3(BJ), in PySCF.", "cross_section": "The binary-encounter-Bethe (BEB) model of Kim and Rudd (Phys. Rev. A 50, 3954), a formula with no fitted constant, on the binding and kinetic energies of Hartree–Fock orbitals from PySCF 2.15.1. Those are in def2-TZVP. The level with the largest share (91%) of the orbital that ωB97X-D3(BJ)'s ion lacks is moved to ωB97M-V's vertical ionisation energy, as is any that lies above that, and the others keep Hartree–Fock's energies, which are often too deep. The rates depend strongly on those levels, so they're rougher than the peak. It's the total over all the ions that a collision gives, but leaves out excitation followed by autoionisation. Orbitals of like energies are listed together. Atoms beyond Ne have that basis uncontracted, and SBKJC core potentials, after Huo and Kim (Chem. Phys. Lett. 319, 576). Ionisation from those cores is left out.", "on_G₀W₀'s_levels": "The same sum, on ωB97X-D3(BJ)'s orbitals in that basis, with their binding energies from PySCF's G₀W₀ (density-fitted, by analytic continuation), and with no level moved. Each estimates a band of the photoelectron spectrum, without spin–orbit coupling, though beyond about 20 eV a real band often breaks up into satellites. Levels that DFT puts deeper than 40 eV only keep DFT's energies, and are marked so. A level's make-up is Löwdin's, in the free atoms' orbitals. Each spin has levels of its own, which only roughly stand for the ion's multiplets.", "dipole_and_polarisability": "ωB97M-V without its VV10 term, in PySCF, with all electrons in x2c-TZVPPall and diffuse functions. The polarisability is the electronic part alone, from the dipole in small static fields."}, "checks_against_measurements": ["On 1 measured peak cross section of a transition metal's compound, BEB on Hartree–Fock's levels is off by 0.30 Å² (2.0%), but that is too few to judge. BEB on G₀W₀'s levels is off by 9.7%.", "The rates, and the cross sections away from the peak, aren't checked.", "On 23 measured first photoelectron bands of transition metals' compounds (mostly closed shells), G₀W₀ is off by a mean of 0.25 eV (2.6%) and at most 0.7 eV, which passes the limit of 5% that was set beforehand. Their deeper levels aren't checked.", "On 16 measured polarisabilities (of hydrides, halides, three metallocenes and OsO4), ωB97M-V is off by a mean of 0.31 Å³ (3.6%), which passes the limit of 6% that was set beforehand, as do its trends. It had no case like this one, so this counts as unchecked."], "doubts": ["Some of these results are doubtful; see the notes after them."], "vertical_ionisation_energy_eV": {"ωB97M-V": 7.48, "PBE0-D3(BJ)": 7.31, "r²SCAN-D4": 7.23, "B2GP-PLYP-D3(BJ)": 7.18, "CCSD(T)": 7.42}, "Hartree–Fock_orbitals_[binding_eV,kinetic_eV,electrons]": [[8.4, 23.2, 2, "moved to the ionisation energy"], [13.1, 53.3, 6], [13.4, 49.6, 2], [14.2, 57.8, 2], [17.6, 39.2, 4], [18.0, 46.6, 2], [25.5, 44.1, 2], [32.4, 81.6, 2], [36.6, 72.3, 2], [50.5, 46.7, 4], [51.5, 45.8, 2], [89.5, 35.9, 2], [307.3, 436.0, 2], [559.5, 794.5, 4]], "BEB_cross_section_Å²": {"8 eV": 0.165, "10 eV": 0.821, "12 eV": 1.39, "15 eV": 2.42, "20 eV": 4.45, "30 eV": 7.38, "50 eV": 9.75, "70 eV": 10.4, "100 eV": 10.2, "200 eV": 8.32, "500 eV": 5.02, "1000 eV": 3.08}, "its_peak": {"eV": 78, "Å²": 10.4}, "BEB_rate_coefficient_for_Maxwellian_electrons_m³_per_s": {"kT = 2 eV": {"value": 8.3e-16, "with_the_methods'_highest_and_lowest_ionisation_energies": [8.3e-16, 1e-15]}, "kT = 3 eV": {"value": 4.2e-15, "with_the_methods'_highest_and_lowest_ionisation_energies": [4.2e-15, 4.8e-15]}, "kT = 5 eV": {"value": 1.9e-14, "with_the_methods'_highest_and_lowest_ionisation_energies": [1.9e-14, 2.1e-14]}, "kT = 10 eV": {"value": 8.1e-14, "with_the_methods'_highest_and_lowest_ionisation_energies": [8.1e-14, 8.5e-14]}}, "on_G₀W₀'s_levels": {"G₀W₀_levels_[binding_eV,kinetic_eV,electrons,make-up]": [[7.4, 21.8, 2, "58% Ta 6s, 32% Ta 5d"], [11.8, 60.3, 2, "77% O 2p"], [12.1, 53.5, 4, "69% O 2p"], [12.3, 52.5, 2, "68% O 2p, 23% Ta 5d"], [12.7, 57.5, 2, "61% O 2p"], [16.3, 34.7, 2, "45% C 2p, 28% O 2p"], [16.3, 38.6, 2, "38% C 2p, 35% O 2p"], [16.6, 50.2, 2, "48% O 2p, 26% C 2p"], [22.9, 46.4, 2, "37% C 2s, 30% H 1s"], [27.3, 83.3, 2, "81% O 2s"], [31.3, 72.6, 2, "65% O 2s"], [46.0, 46.4, 6, "96% Ta 5p", "DFT's"], [80.3, 36.4, 2, "98% Ta 5s", "DFT's"], [281.4, 435.6, 2, "99% C 1s", "DFT's"], [523.3, 793.9, 4, "100% O 1s", "DFT's"]], "BEB_cross_section_Å²": {"8 eV": 0.198, "10 eV": 0.89, "12 eV": 1.5, "15 eV": 2.99, "20 eV": 5.4, "30 eV": 8.62, "50 eV": 11.2, "70 eV": 11.7, "100 eV": 11.5, "200 eV": 9.28, "500 eV": 5.56, "1000 eV": 3.4}, "its_peak": {"eV": 74, "Å²": 11.8}, "BEB_rate_coefficient_for_Maxwellian_electrons_m³_per_s": {"kT = 2 eV": 9.5e-16, "kT = 3 eV": 4.9e-15, "kT = 5 eV": 2.3e-14, "kT = 10 eV": 9.5e-14}, "agreement": "Its first level, at 7.41 eV, is within 1% of ωB97M-V's vertical ionisation energy without its spin–orbit shift. Its peak is 13% above that on Hartree–Fock's levels, and its rate at kT = 3 eV is 17% above theirs."}, "in_ωB97M-V": {"dipole_moment_D": 2.79, "mean_polarisability_Å³": 12.6}, "atoms_in_ωB97X-D3(BJ)_Å": "Ta 0.000 0.000 0.000; O -0.075 -0.852 1.472; C -1.404 -2.287 -1.499; O -0.776 -1.028 -1.326; H -1.494 -2.798 -0.538; H -2.395 -2.130 -1.928; H -0.804 -2.891 -2.183", "notes_on_the_results": {"doubts": ["In ωB97M-V, TaO(OMe) is a mixture of spins (⟨S²⟩ is 0.18, against 0.00 for a pure singlet), and no energy is corrected for that."]}, "run_times": ["ωB97X-D3(BJ) relaxations of a neutral species, with its vibrations, and its single points in four functionals and with spin–orbit coupling, and its ions at that structure, its Hartree–Fock orbitals and its dipole in small fields, in PySCF (7 atoms): 1,504 s on 4 vCPUs (AMD EPYC).", "ωB97X-D3(BJ) single points of a neutral and its cation, with the neutral's Hartree–Fock orbitals and G0W0 levels, in PySCF (7 atoms): 74 s on 4 vCPUs (Intel Xeon)."]}